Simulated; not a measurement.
{"formula": "SmIr2B2", "space_group": "Fddd", "property": "Mössbauer parameters", "of": {"nucleus": "193Ir"}, "method": {"name": "r²SCAN", "program": "our DFT code", "known_error": "These runs use's own PAW data, which differ from the ground state's."}, "notes": ["Spin–orbit coupling is left out, which can move the gradients at and beside Ir. In our tests it moved some heavy elements' by next to nothing, and Bi's in Bi₂Se₃ by over half.", "The remaining notes are on the crystal's structure and ground state.", "Sm is calculated as trivalent, with its 4f electrons held in the core, so their moment and levels are left out. Its PAW file is pslibrary's, regenerated with an added f projector that was set by agreement with VASP.", "The ground state's values with spin–orbit coupling are our DFT code's without it, plus the changes that VASP finds in r²SCAN, since our DFT code can't add it with our PAW files that hold 4f electrons in the core."], "values": {"sites": {"Ir": {"isomer_shift_mm_per_s": 1.0, "quadrupole_splitting_mm_per_s": 3.5, "Vzz_1e21_V_per_m2": 22.4, "asymmetry": 0.29, "Vzz_axis": "at 67° to its shortest bond (to B)"}}}, "structure": {"origin_choice": 2, "cell": {"a": 5.98, "b": 9.329, "c": 10.621}, "sites": [["Sm", "8a", 0.125, 0.125, 0.125], ["Ir", "16g", 0.125, 0.125, 0.4954], ["B", "16f", 0.125, 0.445, 0.125]], "relaxed_in": "r²SCAN", "starting_structure": "a calculated one from the Materials Project"}, "ground_state": {"method": "r²SCAN", "program": "our DFT code", "energy_above_hull_meV_per_atom": 0, "magnetic_order_without_4f_moments": "none"}, "notes_on_the_results": {"notes": ["The parameters are for atoms at rest. Velocities are for the γ ray of 73 keV. The splitting has the sign of eQVzz, for the ground level's tabulated quadrupole moment Q of +751 mb (Stone, IAEA, INDC(NDS)-0833, 2021).", "By Löwdin's projections in our DFT code, Ir's d orbitals hold 7.84 electrons, and dxy + dx²−y² − (dxz + dyz)/2 − dz² is −0.29, with z along the axis of Vzz. These counts move charge from anions to cations, so they compare only between sites with like neighbours, and to about 0.03 electron. A positive imbalance makes Vzz more positive, but uneven p orbitals, which aren't counted, often outweigh it.", "The isomer shift is against Ir metal, from the density at the nucleus by a straight line that is fitted to the measured shifts of 7 sites. So few sites make the known error itself unsure, and five of them are complex ions, which we calculated in salts of our own choice. Any hyperfine field from the 4f moments of Sm is left out."]}, "run_times": {"this_property": ["Our DFT code, r²SCAN single point with electric field gradients (10 atoms, 2,880 k-points): 2.8 min on 4 vCPUs (Intel Xeon).", "Our DFT code, r²SCAN single point with electric field gradients on a coarser k-mesh as a check (10 atoms, 1,296 k-points): 40 s on 4 vCPUs (Intel Xeon).", "Our DFT code, r²SCAN single point (10 atoms, 9×9×9 k-mesh): 24 s on 4 vCPUs (AMD EPYC).", "Together these used 16 vCPU-minutes."]}}